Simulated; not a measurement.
{"formula": "GaS", "space_group": "P-6m2", "property": "dielectric response", "method": {"name": "r²SCAN perturbation theory for the field, and r²SCAN+rVV10 finite displacements for the vibrations, at 0 K", "program": "dft", "known_error": "In our tests against measurements, in r²SCAN, electronic permittivities of main-group and closed-shell compounds were typically 4% too high (65 crystals), and static ones under 20 were 4% off (85, mostly measured at room temperature)."}, "notes": ["The indices and the reflectance, at normal incidence, hold well below the gap and above the vibrations, and the polarisability is by Clausius and Mossotti's relation. A single permittivity is a mean over directions, and the single index and the reflectance follow from the mean electronic permittivity. The principal indices are listed lowest first, and the birefringence is their spread.", "Tensors have x along a and y in the plane of a and b, and a Born tensor is that of the atom at its site's listed position, with a row for each direction of the field. An element's sites are numbered in the structure's order.", "The listed frequencies are harmonic, at Γ and transverse, with each degenerate set given once. Stability away from Γ wasn't calculated.", "The static permittivity is for a cell that keeps its shape, so it leaves out any part from a piezoelectric strain.", "The remaining notes are on the crystal's structure and ground state.", "The gap in r²SCAN+rVV10 is typically 20 to 30% too narrow, by our tests."], "values": {"static_permittivity": 8.1, "electronic_permittivity": 5.9, "ionic_permittivity": 2.2, "refractive_index": 2.43, "principal_refractive_indices": [2.214, 2.531, 2.531], "birefringence": 0.317, "reflectance_below_the_gap": 0.174, "electronic_polarisability_Å3_per_formula_unit": 6.38, "static_permittivity_tensor": [[9.46, 0, 0], [0, 9.46, 0], [0, 0, 5.38]], "electronic_permittivity_tensor": [[6.41, 0, 0], [0, 6.41, 0], [0, 0, 4.9]], "born_charges_e": [{"site": "Ga1", "mean": 1.83, "tensor": [[2.26, 0, 0], [0, 2.26, 0], [0, 0, 0.98]]}, {"site": "Ga2", "mean": 1.84, "tensor": [[2.27, 0, 0], [0, 2.27, 0], [0, 0, 0.98]]}, {"site": "S1", "mean": -1.83, "tensor": [[-2.26, 0, 0], [0, -2.26, 0], [0, 0, -0.97]]}, {"site": "S2", "mean": -1.84, "tensor": [[-2.27, 0, 0], [0, -2.27, 0], [0, 0, -0.99]]}], "infrared_active_frequencies_cm-1": [23, 42, 295, 298, 322, 341], "permittivity_that_each_adds": [0.01, 0.0, 1.91, 0.12, 0.16, 0.0], "other_optical_frequencies_cm-1": [72, 75, 182, 189, 291, 293, 364, 366], "highest_polar_longitudinal_frequency_cm-1": 359}, "measured": ["Measured on GaS (hexagonal, P63/mmc): electronic permittivity 5.3 (along c).", "Measured on GaS (hexagonal, P63/mmc): electronic permittivity 6.7 (in the basal plane).", "Measured on GaS (layered hexagonal, P63/mmc): highest zone-centre phonon 359 cm⁻¹ (Raman spectroscopy).", "Measured on GaS (β, P63/mmc): highest zone-centre phonon 360.6 cm⁻¹ (single crystal, 298 K, A1g, highest Raman-active mode, Raman scattering).", "Measured on GaS (β, P63/mmc): highest zone-centre phonon 357.6 cm⁻¹ (298 K, A1g mode, Raman).", "Measured on GaS (P63/mmc): refractive index 2.715 (at 633 nm).", "Measured on GaS (P63/mmc): static permittivity 8.63 (average over crystal directions)."], "structure": {"cell": {"a": 3.58, "c": 15.522}, "sites": [["Ga", "2g", 0, 0, 0.0785], ["Ga", "2h", "1/3", "2/3", 0.4215], ["S", "2g", 0, 0, 0.3525], ["S", "2i", "2/3", "1/3", 0.1475]], "relaxed_in": "r²SCAN+rVV10", "starting_structure": "a calculated one from the Alexandria database"}, "ground_state": {"method": "r²SCAN+rVV10", "program": "dft", "energy_above_hull_meV_per_atom": 0, "magnetic_order": "none"}, "notes_on_the_results": {"notes": ["Of the 2.20 that the ions add to the mean permittivity, 1.91 comes from the vibration at 295 cm⁻¹ (kinetic energy 69% S and 31% Ga). The polar vibrations' mean frequency, weighted by what each adds and taken over inverse squares, is 297 cm⁻¹. That leaves out those under 295 cm⁻¹, which together add only 0.01.", "The lowest optical vibration's kinetic energy is 69% Ga and 31% S, and the highest one's 52% Ga and 48% S."]}, "run_times": {"this_property": ["r²SCAN+rVV10 finite-difference Γ-point phonons with their ground state (8 atoms, 128 k-points): 19 s on 16 vCPUs (AMD EPYC).", "r²SCAN DFPT permittivity and Born charges with their ground state (8 atoms, 128 k-points, further k-points of its own for the field's response): 19 s on 16 vCPUs (AMD EPYC).", "Together these used 10 vCPU-minutes."]}}